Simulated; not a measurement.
{"formula": "MgHg3Cl8", "space_group": "R-3m", "property": "effective masses", "method": {"name": "r²SCAN+rVV10 without spin–orbit coupling or phonons, as the bare bands' conductivity masses, averaged over each edge's carriers at 300 K", "program": "The DFT code and BoltzTraP2 26.3.1", "known_error": "In our tests against HSE06 with spin–orbit coupling, r²SCAN's mean masses were 8% off for the electrons of 12 semiconductors and 13% off for the holes of nine, which were mostly too light."}, "notes": ["A carrier's mass is the harmonic mean over directions.", "The distance to the next band is the least at one k-point, among the states within 0.1 eV of the edge.", "Spin–orbit coupling on its heavy atoms can change the masses markedly.", "The remaining notes are on the crystal's structure and ground state.", "The gap of a halide in r²SCAN+rVV10 is typically 25 to 35% too narrow, by our tests."], "structure": {"cell": {"a": 7.678, "c": 17.433}, "sites": [["Mg", "3a", 0, 0, 0], ["Hg", "9e", 0.5, 0, 0], ["Cl", "6c", 0, 0, 0.2496], ["Cl", "18h", 0.1571, 0.8429, 0.082]], "relaxed_in": "r²SCAN+rVV10", "starting_structure": "a calculated one from the Alexandria database"}, "values": {"electron_mass_mₑ": 0.4, "electron_masses_by_direction_mₑ": {"in the ab plane": 0.39, "along c": 0.43}, "electron_density_of_states_mass_mₑ": 0.39, "effective_density_of_conduction_states_at_300_K_per_cm3": 6.1e+18, "conduction_bottom_at": "Γ", "distance_to_the_next_conduction_band_eV": 0.45, "hole_mass_mₑ": 2.3, "hole_masses_by_direction_mₑ": {"in the ab plane": 2.3, "along c": 2.3}, "hole_density_of_states_mass_mₑ": 5.5, "effective_density_of_valence_states_at_300_K_per_cm3": 3.3e+20, "valence_top_at": "Γ", "distance_to_the_next_valence_band_eV": 0.0}, "ground_state": {"method": "r²SCAN+rVV10", "program": "dft", "energy_above_hull_meV_per_atom": 32, "magnetic_order": "none"}, "notes_on_the_results": {"notes": ["Three bands meet at the valence top, to within 5 meV.", "The remaining notes are on the crystal's structure and ground state.", "The crystal's relaxation began in space group C2/m with 12 atoms in the primitive cell, and ended within 0.03 Å of the higher symmetry of space group R-3m."]}, "run_times": {"this_property": ["r²SCAN+rVV10 single point with band energies, 6 runs (12 atoms, 36 k-points): from 9 s (bands at 57 k-points) to 25 s (bands at 283 k-points) on 16 vCPUs (Intel Xeon), summing to 95 s.", "BoltzTraP2, band interpolation and Boltzmann transport (12 atoms, 7 bands, 645 irreducible k-points): 36 s on 4 vCPUs (AMD EPYC).", "Together these used 28 vCPU-minutes."]}}